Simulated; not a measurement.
{"formula": "Al4CON2", "space_group": "I-42m", "property": "Seebeck coefficient against doping and temperature", "of": {"carriers": "holes"}, "method": {"name": "Boltzmann equation at a constant relaxation time, on r²SCAN's bands with spin–orbit coupling", "program": "The DFT code and BoltzTraP2 26.3.1", "known_error": "In our only tests with gaps over 1 eV in r²SCAN, on three oxides and TiCoSb, whose gaps reach 2.2 eV, it fell short of all 14 measured coefficients, typically by a third."}, "notes": ["BoltzTraP2 interpolated the bands from 172 k-points that symmetry leaves distinct, and misses further points near the edges by about 1 meV.", "Each mass is that of one parabolic band with as many holes and the same conductivity or Seebeck coefficient.", "The values without an axis are for grains of all orientations side by side.", "While one sign of carrier conducts, the coefficient depends on how the relaxation time changes with energy, and not on its length. The second set of values has scattering in proportion to the density of states, which in doped crystals missed measurements by more, nearly always falling short, and sometimes had the wrong sign.", "Doping only moves the Fermi level in the static crystal's bands, which is crude at 10²¹ per cm³. Phonon drag and polarons are left out, and whether the crystal can be so doped or so heated isn't calculated.", "The remaining notes are on the crystal's structure and ground state.", "The gap in r²SCAN is typically 20 to 30% too narrow, by our tests."], "caution": "Some of these results are doubtful; see the notes after them.", "values": {"net_doping_per_cm3": [1e+18, 1e+19, 1e+20, 1e+21], "seebeck_coefficient_microvolt_per_K": {"300 K": [599, 402, 211, 67], "600 K": [689, 491, 296, 122], "900 K": [744, 546, 350, 166]}, "seebeck_coefficient_with_scattering_by_density_of_states_microvolt_per_K": {"300 K": [550, 354, 168, 40], "600 K": [638, 440, 246, 75], "900 K": [687, 489, 292, 106]}, "seebeck_coefficient_by_axis_microvolt_per_K": {"a": {"300 K": [604, 406, 215, 70], "600 K": [694, 496, 300, 125], "900 K": [748, 550, 353, 168]}, "c": {"300 K": [596, 398, 207, 65], "600 K": [685, 487, 292, 120], "900 K": [741, 543, 346, 164]}}, "conductivity_over_relaxation_time_1e18_per_ohm_m_s": {"300 K": [0.027, 0.27, 2.7, 24], "600 K": [0.025, 0.25, 2.5, 23], "900 K": [0.022, 0.22, 2.1, 19]}, "conductivity_over_relaxation_time_by_axis_1e18_per_ohm_m_s": {"a": {"300 K": [0.019, 0.19, 1.9, 18], "600 K": [0.018, 0.18, 1.8, 17], "900 K": [0.016, 0.16, 1.6, 15]}, "c": {"300 K": [0.042, 0.42, 4.1, 35], "600 K": [0.038, 0.38, 3.7, 33], "900 K": [0.032, 0.32, 3.2, 28]}}, "fermi_level_below_the_valence_band_top_eV": {"300 K": [-0.12, -0.06, 0.01, 0.15], "600 K": [-0.29, -0.17, -0.04, 0.13], "900 K": [-0.49, -0.31, -0.13, 0.09]}, "conductivity_mass_in_electron_masses": {"300 K": [1.0, 1.0, 1.1, 1.2], "600 K": [1.1, 1.1, 1.1, 1.2], "900 K": [1.3, 1.3, 1.3, 1.5]}, "seebeck_mass_in_electron_masses": {"300 K": [2.3, 2.3, 2.3, 2.3], "600 K": [2.3, 2.3, 2.3, 2.3], "900 K": [2.3, 2.3, 2.3, 2.4]}, "highest_power_factor_over_relaxation_time_1e10_W_per_m_K2_s": {"300 K": 13, "600 K": 34, "900 K": 53}, "doping_at_that_power_factor_per_cm3": {"300 K": 3e+20, "600 K": 7e+20, "900 K": 1e+21}, "seebeck_coefficient_at_that_power_factor_microvolt_per_K": {"300 K": 138, "600 K": 145, "900 K": 166}, "gap_of_these_bands_eV": 2.48}, "structure": {"cell": {"a": 4.391, "c": 8.96}, "sites": [["Al", "8i", 0.2441, 0.2441, 0.1277], ["C", "2a", 0, 0, 0], ["O", "2b", 0, 0, 0.5], ["N", "4d", 0, 0.5, 0.25]], "relaxed_in": "r²SCAN", "starting_structure": "a calculated one from the Alexandria database"}, "ground_state": {"method": "r²SCAN", "program": "dft", "energy_above_hull_meV_per_atom": 72, "magnetic_order": "none"}, "notes_on_the_results": {"notes": ["The bands have a gap of 2.48 eV, against a gap of 2.48 eV without spin–orbit coupling.", "Within 0.3 eV of their top, the valence bands have maxima at the zone-boundary point k = (0.5, 0.5, 0) (2 valleys). Here k is in the reciprocal axes of the conventional cell. Valleys with a barrier of under 15 meV between them count as one.", "The highest power factor is sought among the dopings of 10¹⁷ to 10²¹ per cm³ that give the coefficient the carriers' own sign, and leave the Fermi level within 0.5 eV of the gap. At 900 K it is still rising at one of those limits."]}, "run_times": {"this_property": ["r²SCAN+SOC single point with band energies, 3 runs (8 atoms, 128 k-points): from 6 s (bands at 50 k-points) to 9 s (bands at 112 k-points) on 16 vCPUs (AMD EPYC), summing to 23 s.", "BoltzTraP2, band interpolation and Boltzmann transport (8 atoms, 10 bands, 172 irreducible k-points): 9 s on 4 vCPUs (AMD EPYC).", "BoltzTraP2, band interpolation and search for valleys (8 atoms, 10 bands, 172 irreducible k-points): 3 s on 4 vCPUs (AMD EPYC).", "Together these used 6.9 vCPU-minutes."]}}